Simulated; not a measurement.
{"subject": "Diffusion of one Ir adatom on monolayer WSe₂", "series": ["Adatoms on monolayer WSe₂, in which the adatom changes", "Ir adatoms on free-standing monolayers, in which the monolayer changes"], "substrate": "The cell has W₁₆Se₃₂ and one adatom, in 13.20 × 13.20 Å at 60°, and is 18.8 Å high. The sheet is free-standing, with no atom held, and its unstrained r²SCAN+rVV10 lattice constant is 3.299 Å. The clean slab was relaxed in each semilocal method, also from one random shake, which found nothing lower by over 0.02 eV.", "method": {"r²SCAN+rVV10": "Plane-wave PAW in the DFT code, with a cutoff of 570 eV (the middle of a smooth one), 2 × 2 k-points centred on Γ, Gaussian smearing of 0.01 eV extrapolated to zero, and a dipole correction. Spin is collinear, with a free moment. Each site and saddle is converged to 0.03 eV/Å on DFT's own forces, and each saddle's DFT curvature along its path is negative or nearly zero, unless a doubt says otherwise. Forces had an SCF tolerance of 1e-6 eV an atom, which is looser than the default. Each energy had the default, and the program's search for lower electronic states.", "rev-vdW-DF2": "Converged in the same way at its own lattice constant (+0.2%), with a cutoff of 420 eV. Its points began at r²SCAN+rVV10's, and it had no search of its own for other sites or paths.", "PBEsol": "Converged in the same way at its own lattice constant (-0.9%), with a cutoff of 420 eV. r²SCAN+rVV10's points didn't give its barriers, so it had a search of its own, from those paths.", "HSE06+D3(BJ)": "Single points on r²SCAN+rVV10's structures, at 420 eV, with the search for lower electronic states. D3 has its published weights, under which its coefficients can jump along a path, so the barriers are HSE06's without it. Only each route's highest saddle was repeated.", "search": "The learned potential PET-MAD-S v1.6.0, corrected to this case's 43 r²SCAN+rVV10 points, proposed the structures. From 6 unlike places it found 3 sites and traced 4 paths between sites. Exchange with the surface's atoms isn't covered. Every energy here is DFT's, but which sites a saddle joins, and the stability of each point in other directions, rest on that corrected potential.", "left_out": "The energies have no zero-point or thermal part, and no spin–orbit coupling. The cell is neutral, and the surface has no defects but those named."}, "known_errors": ["Against 87 measured barriers on flat faces, mostly of metals, r²SCAN+rVV10's median error is 26% (0.08 eV), more often too high than too low, which misses our mark of 20%. Between cases that share an adatom or a substrate and differ by over 0.1 eV, it has the right order in 169 of 186 pairs, with a mean error of 47% of the mean difference. The measurements have errors too, and those of different laboratories sometimes differ severalfold. Only 9 of them aren't on metals (Ge(001), Si(001), TiO2(110), graphene), and there the median error is 31% (0.09 eV), or 26% in PBEsol.", "Against 26 measured adsorption energies of metal atoms, nearly all on metals, r²SCAN+rVV10's median error is 26% (0.53 eV; always guessing the measured median gives 15%), and it binds too strongly in 21. That misses our mark of 10%.", "A harder search from other starts, begun on another potential, was made for 10 random cases of this sort. It changed 1 of 8 barriers by over 0.03 eV (+0.03 eV), and 1 more had a value in only one of the searches. Rearranged structures are only met by chance, and it met one over 0.1 eV below the usual search's lowest in none of those cases. In one its lowest site was 0.4 eV (15%) higher.", "In 5 random cases on sheets, a wider cell changed barriers by a mean of 0.01 eV (2% of their mean size) and at most 0.02 eV, and adsorption energies by a mean of 0.03 eV (1% of their mean size) and at most 0.08 eV. In 1 case the larger cell gave no barrier."], "meanings": "An adsorption energy is from the clean slab and the free atom, and is negative where the atom binds. A barrier for hopping is the highest saddle on the lowest route that was found from the adatom's lowest site to a copy of it, less that site's energy. A structure counts as rearranged, and not as a site, if an atom of the slab has left its place, or if the adatom lies over 2 Å below where it would touch the slab from above (by covalent radii).", "energies_eV": {"barrier for hopping, in the easiest direction": {"r²SCAN+rVV10": 1.093, "rev-vdW-DF2": 1.118, "PBEsol": 1.224, "HSE06": 0.94}, "adsorption energy": {"r²SCAN+rVV10": -2.538, "rev-vdW-DF2": -2.837, "PBEsol": -3.452, "HSE06+D3(BJ)": -2.549}}, "agreement_between_methods": ["The barrier for hopping spans 0.284 eV among these 4 methods, or 26% of their mean size.", "The adsorption energy spans 0.914 eV among these 4 methods, or 32% of their mean size.", "They agree on the sign of each energy that more than one of them gives."], "rates_per_second": {"about": "At 25, 100, 250 and 400 °C, for crossing one copy of that saddle from the site that its barrier counts from, by transition-state theory with no tunnelling or recrossing. Every method takes r²SCAN+rVV10's prefactors, which treat the adatom alone, on a held slab, as a quantum harmonic oscillator. The prefactors haven't been checked against measurements, and an error of 0.1 eV in a barrier changes a rate 49-fold at 25 °C and 5.6-fold at 400 °C.", "hopping, in the easiest direction": {"prefactor": "1.5e13, 1.5e13, 1.5e13, 1.5e13 (from vibrations of 3.7, 3.8 and 4.2 THz at the site, and 0.9 and 4.7 THz across the saddle)", "r²SCAN+rVV10": "5.1e-6, 2.6e-2, 4.4e2, 9.7e4", "rev-vdW-DF2": "1.9e-6, 1.2e-2, 2.5e2, 6.3e4", "PBEsol": "3.1e-8, 4.4e-4, 2.4e1, 1.0e4", "HSE06": "2.0e-3, 3.0e0, 1.3e4, 1.4e6", "fastest_over_slowest": "6.3e4, 6.9e3, 5.4e2, 1.3e2"}}, "routes_in_r²SCAN+rVV10": {"barrier for hopping, in the easiest direction": "Routes of this height span the whole plane. On the corrected potential one of them has 2 moves, of 2.1 and 2.1 Å, and advances by (1.6, -2.8) Å."}, "sites_and_saddles_in_r²SCAN+rVV10": {"lowest site": {"place": "the site above W", "nearest_neighbours_A": "3 Se at 2.34, 1 W at 2.71", "height_over_the_clean_slab's_outermost_atom_A": 1.13, "most_displaced_atom_of_the_slab": "Se, by 0.23 Å", "adatom's_Bader_charge_e": -0.11, "adatom's_Hirshfeld_moment_muB": 0.62, "cell's_moment_muB": 1.0, "highest_filled_and_lowest_empty_level_at_the_sampled_k_points_from_the_vacuum_eV": {"r²SCAN+rVV10": [-4.82, -4.46], "HSE06+D3(BJ)": [-5.04, -4.06]}, "atoms_around_the_adatom_A": "Ir 0.00 0.00 0.00; Se 1.82 1.05 -1.04; Se -1.85 1.01 -1.01; Se -0.05 -2.11 -1.01; W 0.00 0.00 -2.71; Se -0.01 3.80 -1.12; Se 3.29 -1.91 -1.12; Se -3.35 -1.93 -1.12"}, "saddle of the hop": {"energy_over_the_lowest_site_eV": 1.093, "place": "0.6 Å from a bond's middle", "nearest_neighbours_A": "1 Se at 2.24", "height_over_the_clean_slab's_outermost_atom_A": 1.88, "most_displaced_atom_of_the_slab": "Se, by 0.10 Å", "adatom's_Bader_charge_e": -0.12, "adatom's_Hirshfeld_moment_muB": 0.96, "cell's_moment_muB": 1.0, "highest_filled_and_lowest_empty_level_at_the_sampled_k_points_from_the_vacuum_eV": {"r²SCAN+rVV10": [-4.63, -3.88], "HSE06+D3(BJ)": [-4.88, -3.49]}, "adatom's_rough_share_of_the_motion_along_the_path": 0.95, "atoms_around_the_adatom_A": "Ir 0.00 0.00 0.00; Se 1.06 -0.02 -1.97; Se -2.14 -0.04 -1.85; Se -0.53 2.82 -1.88; Se -0.54 -2.88 -1.89; W -0.57 -1.02 -3.60"}, "other site 1": {"energy_over_the_lowest_site_eV": 0.895, "place": "a hexagon's centre", "nearest_neighbours_A": "3 Se at 2.58", "height_over_the_clean_slab's_outermost_atom_A": 1.8, "most_displaced_atom_of_the_slab": "Se, by 0.05 Å", "adatom's_Bader_charge_e": -0.04, "adatom's_Hirshfeld_moment_muB": 2.12, "cell's_moment_muB": 3.0, "highest_filled_and_lowest_empty_level_at_the_sampled_k_points_from_the_vacuum_eV": {"r²SCAN+rVV10": [-4.78, -3.98]}, "atoms_around_the_adatom_A": "Ir 0.00 0.00 0.00; Se 1.61 -0.93 -1.79; Se -1.61 -0.93 -1.79; Se 0.00 1.86 -1.79; W 0.00 -1.91 -3.48; W 1.65 0.95 -3.48; W -1.65 0.95 -3.48"}, "other site 2": {"energy_over_the_lowest_site_eV": 0.949, "place": "the site above Se", "nearest_neighbours_A": "1 Se at 2.21", "height_over_the_clean_slab's_outermost_atom_A": 2.13, "most_displaced_atom_of_the_slab": "Se, by 0.08 Å", "adatom's_Bader_charge_e": -0.16, "adatom's_Hirshfeld_moment_muB": 1.06, "cell's_moment_muB": 1.0, "highest_filled_and_lowest_empty_level_at_the_sampled_k_points_from_the_vacuum_eV": {"r²SCAN+rVV10": [-4.84, -3.67]}, "atoms_around_the_adatom_A": "Ir 0.00 0.00 0.00; Se 0.00 0.00 -2.21; Se 1.65 -2.85 -2.12; Se -1.65 -2.85 -2.12; Se -1.65 2.86 -2.12; Se -3.30 0.00 -2.12; Se 3.30 0.00 -2.12; Se 1.65 2.86 -2.12"}}, "in_the_other_searches": {"PBEsol": {"lowest site": {"place": "the site above W", "nearest_neighbours_A": "3 Se at 2.33, 1 W at 2.71", "size_of_the_adatom's_moment_muB": 0.52}, "saddle of the easiest hop": {"place": "0.4 Å from a hexagon's centre", "nearest_neighbours_A": "2 Se at 2.36, 1 Se at 2.72", "size_of_the_adatom's_moment_muB": 0.69}}}, "clean_surface": {"band_edges_on_a_Γ_centred_3x3_mesh_from_the_vacuum_eV": {"r²SCAN+rVV10": [-5.35, -3.64], "HSE06+D3(BJ)": [-5.48, -3.44]}, "the_same_at_the_k_points_of_the_adatom's_runs,_which_can_miss_the_edges": {"r²SCAN+rVV10": [-5.51, -3.41], "HSE06+D3(BJ)": [-5.66, -3.18]}}, "free_atom": {"moment_muB": {"r²SCAN+rVV10": 3.0, "rev-vdW-DF2": 3.0, "PBEsol": 3.0, "HSE06+D3(BJ)": 3.0}}, "run_times": ["r²SCAN+rVV10 scan of a sheet's lattice constant in the DFT code (3 atoms): 15 s on 8 vCPUs (AMD EPYC).", "r²SCAN+rVV10 relaxation of a clean slab (48 atoms): 190 s on 16 vCPUs (AMD EPYC).", "search for sites and paths on the learned potential PET-MAD-S v1.6.0 (49 atoms): 52 s on 8 vCPUs (AMD EPYC).", "r²SCAN+rVV10 single points that steer the search in the DFT code, 4 runs (49 atoms): 339 to 501 s each on 16 vCPUs (AMD EPYC 9755, Intel Xeon).", "search for sites and paths on the learned potential PET-MAD-S v1.6.0, corrected to the DFT points so far, 10 runs (49 atoms): 91 to 184 s each on 8 vCPUs (AMD EPYC).", "r²SCAN+rVV10 points that settle a minimum, and its search for lower states, in the DFT code, 3 runs (49 atoms): 918 to 1,669 s each on 16 vCPUs (AMD EPYC, Intel Xeon).", "r²SCAN+rVV10 points that settle a saddle, and its search for lower states, in the DFT code, 4 runs (49 atoms): 626 to 1,109 s each on 16 vCPUs (AMD EPYC, Intel Xeon, Intel Xeon Platinum 8375C).", "r²SCAN+rVV10 single point of a clean slab, with the search for lower states, in the DFT code (48 atoms): 533 s on 16 vCPUs (Intel Xeon 6975P-C).", "r²SCAN+rVV10 states of a free atom in the DFT code (1 atoms): 242 s on 8 vCPUs (AMD EPYC).", "r²SCAN+rVV10 single point of a clean slab, for its band edges, in the DFT code (48 atoms): 8 s on one H200.", "r²SCAN+rVV10 single points for the adatom's vibrations in the DFT code, 2 runs (49 atoms): 496 to 758 s each on 16 vCPUs (AMD EPYC, Intel Xeon).", "rev-vdW-DF2 scan of a sheet's lattice constant in the DFT code (3 atoms): 22 s on 8 vCPUs (AMD EPYC).", "rev-vdW-DF2 relaxation of a clean slab, 2 runs (48 atoms): 28 to 226 s each on 16 vCPUs (Intel Xeon).", "rev-vdW-DF2 single point of a clean slab, with the search for lower states, in the DFT code (48 atoms): 161 s on 16 vCPUs (Intel Xeon).", "rev-vdW-DF2 states of a free atom in the DFT code (1 atoms): 164 s on 8 vCPUs (AMD EPYC).", "rev-vdW-DF2 points that settle a minimum, and its search for lower states, in the DFT code (49 atoms): 759 s on 16 vCPUs (Intel Xeon).", "rev-vdW-DF2 points that settle a saddle, and its search for lower states, in the DFT code (49 atoms): 301 s on 16 vCPUs (AMD EPYC).", "PBEsol scan of a sheet's lattice constant in the DFT code (3 atoms): 18 s on 8 vCPUs (AMD EPYC).", "PBEsol relaxation of a clean slab, 2 runs (48 atoms): 20 to 72 s each on 16 vCPUs (AMD EPYC, Intel Xeon).", "PBEsol single point of a clean slab, with the search for lower states, in the DFT code (48 atoms): 121 s on 16 vCPUs (Intel Xeon).", "PBEsol states of a free atom in the DFT code (1 atoms): 30 s on 8 vCPUs (AMD EPYC).", "PBEsol points that settle a minimum, and its search for lower states, in the DFT code, 2 runs (49 atoms): 278 to 596 s each on 16 vCPUs (AMD EPYC, Intel Xeon).", "PBEsol points that settle a saddle, and its search for lower states, in the DFT code, 2 runs (49 atoms): 118 to 263 s each on 16 vCPUs (AMD EPYC, Intel Xeon).", "PBEsol single points that steer the search in the DFT code, 2 runs (49 atoms): 148 to 335 s each on 16 vCPUs (AMD EPYC 9755, Intel Xeon).", "HSE06+D3(BJ) single point of a clean slab, with the search for lower states, in the DFT code (48 atoms): 1,375 s on 32 vCPUs (AMD EPYC 9755).", "HSE06+D3(BJ) states of a free atom in the DFT code (1 atoms): 198 s on 8 vCPUs (AMD EPYC).", "HSE06+D3(BJ) single point of a clean slab, for its band edges, in the DFT code (48 atoms): 103 s on 32 vCPUs (AMD EPYC 9755).", "HSE06+D3(BJ) single points, with the search for lower states, in the DFT code (49 atoms): 94 s on one H100."]}